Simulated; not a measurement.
{"formula": "Sb4Se3", "space_group": "R-3m", "property": "Seebeck coefficient against doping and temperature", "of": {"carriers": "holes"}, "method": {"name": "Boltzmann equation at a constant relaxation time, on HSE06's bands with spin–orbit coupling, as our own script fitted them to its levels and r²SCAN's", "program": "The DFT code and BoltzTraP2 26.3.1", "known_error": "In our tests on five undoped semimetals at 300 K, it had the wrong sign in two, and missed the measured coefficients by 8 to 79 μV/K, while it gave another, Fe₂VAl, a false gap of about 1 eV. In later tests with the DFT code on ScAs and WSi₂, whose bands overlap by over 1 eV, it had the right signs, and missed their small coefficients by up to 7 μV/K. Our only test on a doped crystal whose bands overlap by over 0.1 eV in r²SCAN was Cu₃SbSe₄, which is really a semiconductor, and there it missed measured coefficients by up to 370 μV/K. Our checks add no k-points between the lines that a note describes, so a value can occasionally be off by several times what they show, above all where many bands cross near an edge, as in a supercell."}, "notes": ["Each mass is that of one parabolic band with as many holes and the same conductivity or Seebeck coefficient. Those are of the holes alone, and count the undoped crystal's own among them. The Seebeck mass is null where no such band was found.", "The values without an axis are for grains of all orientations side by side.", "While one sign of carrier conducts, the coefficient depends on how the relaxation time changes with energy, and not on its length. The second set of values has scattering in proportion to the density of states, which in doped crystals missed measurements by more, nearly always falling short, and sometimes had the wrong sign. Among undoped semimetals it had the measured sign in CoSi, NbP, NbAs, TaAs and ScAs, but on r²SCAN's bands not in Fe₂VAl.", "Doping only moves the Fermi level in the static crystal's bands, which is crude at 10²¹ per cm³. Phonon drag and polarons are left out, and whether the crystal can be so doped or so heated isn't calculated."], "caution": "Some of these results are doubtful; see the notes after them.", "values": {"net_doping_per_cm3": [1e+18, 1e+19, 1e+20, 1e+21], "seebeck_coefficient_microvolt_per_K": {"300 K": [34, 33, 17, -4], "600 K": [35, 34, 25, -2], "900 K": [11, 12, 14, 5]}, "seebeck_coefficient_with_scattering_by_density_of_states_microvolt_per_K": {"300 K": [3, 4, 7, -7], "600 K": [-10, -9, -3, -12], "900 K": [-5, -5, -3, -15]}, "seebeck_coefficient_by_axis_microvolt_per_K": {"a": {"300 K": [34, 33, 18, -5], "600 K": [37, 37, 28, -5], "900 K": [20, 20, 20, 1]}, "c": {"300 K": [36, 34, 10, 19], "600 K": [2, 2, -3, 52], "900 K": [-75, -73, -57, 73]}}, "conductivity_over_relaxation_time_1e18_per_ohm_m_s": {"300 K": [24, 25, 28, 21], "600 K": [22, 23, 25, 22], "900 K": [23, 23, 24, 23]}, "conductivity_over_relaxation_time_by_axis_1e18_per_ohm_m_s": {"a": {"300 K": [34, 34, 38, 30], "600 K": [31, 31, 34, 31], "900 K": [31, 31, 33, 33]}, "c": {"300 K": [5.7, 5.9, 6.6, 3.6], "600 K": [5.2, 5.3, 5.5, 3.8], "900 K": [6.0, 6.0, 5.6, 4.4]}}, "undoped_seebeck_coefficient_microvolt_per_K": {"300 K": 34, "600 K": 35, "900 K": 11}, "undoped_seebeck_coefficient_with_scattering_by_density_of_states_microvolt_per_K": {"300 K": 3, "600 K": -10, "900 K": -5}, "undoped_seebeck_coefficient_by_axis_microvolt_per_K": {"a": {"300 K": 34, "600 K": 37, "900 K": 19}, "c": {"300 K": 36, "600 K": 2, "900 K": -75}}, "undoped_conductivity_over_relaxation_time_1e18_per_ohm_m_s": {"300 K": 24, "600 K": 22, "900 K": 23}, "undoped_conductivity_over_relaxation_time_by_axis_1e18_per_ohm_m_s": {"a": {"300 K": 33, "600 K": 31, "900 K": 31}, "c": {"300 K": 5.7, "600 K": 5.2, "900 K": 6.0}}, "undoped_carriers_of_each_sign_per_cm3": {"300 K": 1.4e+20, "600 K": 1.5e+20, "900 K": 1.8e+20}, "fermi_level_below_the_valence_band_top_eV": {"300 K": [0.08, 0.08, 0.11, 0.49], "600 K": [0.07, 0.07, 0.11, 0.49], "900 K": [0.06, 0.07, 0.1, 0.48]}, "conductivity_mass_in_electron_masses": {"300 K": [0.25, 0.25, 0.3, 1.3], "600 K": [0.32, 0.32, 0.37, 1.3], "900 K": [0.41, 0.41, 0.45, 1.3]}, "seebeck_mass_in_electron_masses": {"300 K": [0.63, 0.62, 0.44, null], "600 K": [0.51, 0.51, 0.42, null], "900 K": [0.43, 0.43, 0.38, 0.14]}, "highest_power_factor_over_relaxation_time_1e10_W_per_m_K2_s": {"300 K": 2.9, "600 K": 2.7, "900 K": 0.45}, "doping_at_that_power_factor_per_cm3": {"300 K": 1e+17, "600 K": 1e+17, "900 K": 1e+20}, "seebeck_coefficient_at_that_power_factor_microvolt_per_K": {"300 K": 34, "600 K": 35, "900 K": 14}, "overlap_of_these_bands_eV": 0.43}, "structure": {"cell": {"a": 4.12, "c": 81.28}, "sites": [["Sb", "6c", 0, 0, 0.0352], ["Sb", "6c", 0, 0, 0.2469], ["Sb", "6c", 0, 0, 0.3177], ["Sb", "6c", 0, 0, 0.4647], ["Se", "6c", 0, 0, 0.1086], ["Se", "6c", 0, 0, 0.1837], ["Se", "6c", 0, 0, 0.4011]], "relaxed_in": "r²SCAN+rVV10", "starting_structure": "a calculated one, made by putting other elements into a structure from the Materials Project or the Crystallography Open Database and relaxing it with the learned potential PET-OMat"}, "ground_state": {"method": "r²SCAN+rVV10", "program": "dft", "energy_above_hull_meV_per_atom": 22, "magnetic_order": "none"}, "notes_on_the_results": {"notes": ["The bands are r²SCAN's, corrected by a fit to HSE06's own levels at 46 k-points. Near the edges the fit misses a point that is left out of it by about 8 meV, on average.", "The bands have an overlap of 0.43 eV, against an overlap of 0.38 eV in r²SCAN with spin–orbit coupling. A narrow gap or an overlap can change much with the method, and these results with it. HSE06 was made self-consistent on a thin k-mesh, which can widen a narrow gap by about 0.05 eV.", "The sums count the calculated bands' states within 1.2 eV of the band edges, with BoltzTraP2's limit on the Fermi function's argument (fd._FD_XMAX) set to 60. For the second set, our script finds the mean squared velocity at each energy in bins of 0.005 meV, on up to eight randomly shifted k-meshes.", "BoltzTraP2 interpolated the bands from 1,557 k-points that symmetry leaves distinct, and misses further points near the edges by about 1 meV. The crystal's lattice planes lie up to 27.1 Å apart, so each k-point near a band edge was put on a line of 16 across the zone, at right angles to those planes. As a check, the sums were repeated with lines of half as many, and with a Fourier series that is smoother from one line to the next, and on a coarser mesh of the interpolated bands, each time with other random shifts. That changes the given tables of Seebeck coefficients and conductivities by 5% or less, with a coefficient's size taken as at least 86 μV/K and at most 500.", "If the real crystal has a gap, even HSE06 may leave it too narrow or closed, since the structure was relaxed without one, which can move the bonds that set it.", "The undoped crystal's own electrons and holes change the coefficient by 10 μV/K or more up to 10²⁰ per cm³ at 300 K, up to 10²⁰ at 600 K and up to 10²⁰ at 900 K, and the second set's often at heavier doping and lower temperature too. Those values hang on the overlap, and on giving electrons and holes the same relaxation time.", "The undoped values hang on the overlap, and the coefficient above all on the assumption that electrons and holes have the same relaxation time. At 600 and 900 K the two sets disagree even in its sign, so the bands alone don't settle it.", "The highest power factor is sought among the dopings of 10¹⁷ to 10²¹ per cm³ that give the coefficient the carriers' own sign, and leave the Fermi level within 0.5 eV of the overlap. At 300 and 600 K it is still rising at one of those limits. At 300, 600 and 900 K its coefficient is under 100 μV/K in size, so the carriers' own conduction of heat would leave a poor thermoelectric."]}, "run_times": {"this_property": ["r²SCAN single point (14 atoms, 49 k-points): 10 s on 4 vCPUs (AMD EPYC).", "r²SCAN single point (14 atoms, 289 k-points): 8 s on 16 vCPUs (AMD EPYC).", "r²SCAN single point with band energies, 2 runs (14 atoms, 169 k-points): 15 s (bands at 60 k-points) and 39 s (bands at 267 k-points) on 16 vCPUs (AMD EPYC).", "r²SCAN single point with band energies, 2 runs (14 atoms, 169 k-points): 19 s (bands at 11 k-points) and 19 s (bands at 8 k-points) on 4 vCPUs (AMD EPYC).", "r²SCAN+SOC single point with band energies, 11 runs (14 atoms, 169 k-points): from 25 s (bands at 4 k-points) to 88 s (bands at 64 k-points) on 16 vCPUs (AMD EPYC), summing to 11 min.", "Gaussian-process model of a hybrid's correction to the bands, 4 runs: 2 s each on 4 vCPUs (AMD EPYC), summing to 8 s.", "HSE06+SOC single point with band energies, 7 runs (14 atoms, 16 k-points, bands at 6 k-points, light settings): 2.0 to 4.0 min each on 32 vCPUs (AMD EPYC), summing to 18 min.", "r²SCAN+SOC single point with band energies, 17 runs (14 atoms, 169 k-points, bands at 66 k-points): 79 s to 3.5 min each on 16 vCPUs (Intel Xeon), summing to 46 min.", "BoltzTraP2, band interpolation and Boltzmann transport, 4 runs (14 atoms, 14 bands): from 35 s (785 irreducible k-points) to 2.9 min (1,557 irreducible k-points) on 4 vCPUs (AMD EPYC), summing to 8.6 min.", "Together these used 26 vCPU-hours."]}}